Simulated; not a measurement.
{"fragment": "SiH2I", "formula": "SiH2I", "covered_by": "I*, 10 in the cell, or 6.3 a nm²", "face": "PtSi(011)", "about": "Part of a network of reactions for the thermal atomic layer deposition of PtSi on itself. The slab was cut from the crystal at rev-vdW-DF2's lattice (a = 5.657, b = 3.626, c = 5.967 Å), and is 8.2 Å thick, with its lowest 50% of atoms held and Si outermost. In rev-vdW-DF2 it had the lowest surface energy of 37 endings of 9 low-index faces that aren't polar, each in its smallest cell, at chemical potentials midway between those of the film's equilibria with its two neighbouring solids. In rev-vdW-DF2's tests of this slab with Cl, CO and an adatom, a finer k-mesh than the energies' moved an energy of adsorption by up to 0.02 eV (1.4%), and more held layers by 0.11 eV (9.7%), where the percentages are of those energies' mean size.", "method": "Plane-wave PAW DFT in our DFT code. rev-vdW-DF2 made the structures and vibrations, from starts that learned potentials proposed, and r²SCAN+rVV10, optB88-vdW and RPBE are single points on those structures. optB88-vdW is close kin to rev-vdW-DF2, so their agreement shows little. RPBE has no dispersion, so it binds large fragments too weakly, to the slab and to each other. A star marks what is adsorbed. Energies are electronic, with no zero-point energy unless they say so. PET-MAD ran with D3 dispersion. The slab is Pt48Si48, with its lowest 48 atoms held, in a cell of 1.58 nm² by 25 Å, with a dipole correction. Its k-mesh is 2×2 shifted for structures and 2×2 shifted for energies, which are extrapolated from a Gaussian smearing of 0.2 eV. Each energy had a search for lower electronic states. rev-vdW-DF2's also tested for a magnet, and the other methods have spin only where it found one. In a bond or a structure the slab's atoms are marked (s) and the layer's (l), and z is from the slab's highest atom under the layer alone. Atoms count as bonded within 1.22 times the sum of their covalent radii plus 0.1 Å, and hollows of different stacking aren't told apart. Wavenumbers are with the slab held still, so by the reduced mass the stretch of a bond to one of its atoms is too low, by up to about half where that atom is much the lighter. The layer is held still too, so the stretch of a heavy atom's bond to one of its light atoms can be several times too low. The layer's copies are spectators, and whatever the equation names is added to them. Every structure has that same count, which stay whole on the slab but are arranged anew, and its energy is taken against the layer alone, as its own search arranged it, which needn't be the lowest way. What is added can squeeze the spectators into the rest of a small cell, which can cost more than on a wide face at this coverage. Only a metal atom that is added, bare or in a complex, may bond to spectators, and not if one of its ligands is their like. Any other bond to one counts as another species, and so as another step. Whether such a layer would form, or last at a process's temperature, isn't tested here.", "the_layer_alone_in_rev-vdW-DF2": {"copies_by_their_bonds": {"I to 1 Si": 8, "I to 2 Pt and 1 Si": 2}}, "known_errors": ["Against 9 binding energies of H, O and small molecules on Ru, Rh and Ir, derived from measurements, the mean absolute error was 0.33 eV (29% of the mean size) in rev-vdW-DF2, 0.49 (43%) in r²SCAN+rVV10, 0.33 (29%) in optB88-vdW and 0.29 (25%) in RPBE. In rev-vdW-DF2, all of them were too strong. RPBE's error is mostly that of NH₃ and two alkanes, which it binds too weakly or not at all. In rev-vdW-DF2, 7 differences between them of over 0.2 eV (0.61 on average) were 25% off, and 100% had the right sign. So rev-vdW-DF2 missed our pass mark (0.2 eV and 25%, with differences under 50% off and 85% right in sign). Trends between faces are barely tested. No measured case had a halogen, a precursor or a large ligand, or was on Mo or a compound.", "That check is of clean faces. Among spectators only two values were checked, water's binding among O on Ru and CO's barrier to burning among O on Rh (with 0.44 of a layer, against the measured 0.5), and the mean absolute error was 0.18 eV (20% of the mean size) in rev-vdW-DF2, 0.33 (37%) in r²SCAN+rVV10, 0.18 (21%) in optB88-vdW and 0.27 (30%) in RPBE. These are too few for a pass.", "A lower arrangement may exist. A fragment that is no step's reactant has seldom had such a start.", "Of 161 random states and tops on covered faces, a search twice as long from another seed found one lower by over 0.1 eV for 29 (18%), by 1.12 eV at most, and only a higher one for 25. It found one for 1 of the 2 that had none.", "In 14 random cases with no spin in the narrower cells, VASP's r²SCAN+rVV10 gave the saddles' heights over their two ends within 0.008 eV of this program's on average (1.0% of their mean size), and 0.04 eV at worst."], "search": "The learned potential PET-MAD relaxed 120 starts, and then 64 changes to the lowest. Some were set aside, as it bonded to a spectator (23 starts); a spectator rose out of contact with the slab (15 starts); two spectators came within bonding distance (1 start). Another learned potential relaxed the lowest again. DFT relaxed 5 of the proposed structures.", "reaction": "SiH4(g) + HI(g) → SiH2I* + 1.5 H2(g)", "its_energy_eV": {"covered": {"rev-vdW-DF2": -0.55, "r²SCAN+rVV10": -0.53, "optB88-vdW": -0.58, "RPBE": 0.75, "range": "1.33 eV, 221% of their mean size (0.05 eV without RPBE)", "signs": "differ, but only by RPBE's"}, "clean": {"rev-vdW-DF2": -1.79, "r²SCAN+rVV10": -1.99, "optB88-vdW": -1.82, "RPBE": -1.23}}, "rise_from_the_clean_face_eV": {"rev-vdW-DF2": 1.24, "r²SCAN+rVV10": 1.45, "optB88-vdW": 1.23, "RPBE": 1.97, "range": "0.74 eV, 50% of their mean size (0.22 eV without RPBE)", "signs": "agree"}, "in_rev-vdW-DF2": {"bonded": "Si to 1 Si", "bonded_on_the_clean_face": "Si to 1 Si", "bonds_to_the_slab_Å": {"Si1–Si(s)": [2.37]}, "own_bonds_Å": {"Si1–H2": 1.48, "Si1–H3": 1.49, "Si1–I4": 2.49}, "bader_charge_e": 0.09, "bader_charges_e": {"Si1": 1.85, "H2": -0.63, "H3": -0.63, "I4": -0.5}, "work_function_eV": {"the_layer_alone": 4.95, "with_it": 5.01}, "wavenumbers_cm-1": "36 39 70 145 249 357 465 643 696 817 2152 2206", "to_the_nearest_spectators_Å": ["H2–I(l) 2.92", "H3–I(l) 3.27", "Si1–I(l) 3.52"], "structure_Å": "Si1 0.00 0.00 1.75; H2 0.37 1.42 1.99; H3 1.17 -0.90 1.57; I4 -1.02 -0.62 3.93; Si(s) -1.17 0.20 -0.30; I(l) -0.29 4.26 2.07; I(l) 3.81 -2.75 2.17; I(l) -3.07 1.66 1.28"}, "notes_on_the_results": {"doubts": ["SiH2I*, with the layer, moves an atom of the slab by about 0.85 Å, so it doesn't simply lie on the face as that was cut."]}, "run_times": ["a search for a fragment's layers with the learned potential PET-MAD (116 atoms): 3,617 s on 16 vCPUs (AMD EPYC).", "anneals by molecular dynamics, and relaxations with a learned potential, and not DFT (106 atoms): 83 s on one shared H100.", "relaxations with a learned potential, and not DFT, 2 runs (106 to 110 atoms): 1 to 2 s each on one shared H100.", "rev-vdW-DF2 relaxation of a slab in our DFT code, 10 runs (106 to 110 atoms): 125 to 256 s each on 16 vCPUs (AMD EPYC, Intel Xeon).", "rev-vdW-DF2 single point on a slab in our DFT code, with a search for lower electronic states, 3 runs (106 to 110 atoms): 55 to 796 s each on 16 vCPUs (AMD EPYC, Intel Xeon).", "a search for a fragment's poses with the learned potential PET-MAD (100 atoms): 241 s on 16 vCPUs (AMD EPYC).", "a search for a fragment's poses among spectators with the learned potential PET-MAD (110 atoms): 578 s on 16 vCPUs (AMD EPYC).", "r²SCAN+rVV10 single point on a slab in our DFT code, with a search for lower electronic states, 2 runs (106 to 110 atoms): 303 to 387 s each on 16 vCPUs (AMD EPYC, Intel Xeon).", "optB88-vdW single point on a slab in our DFT code, with a search for lower electronic states, 2 runs (106 to 110 atoms): 61 to 67 s each on 16 vCPUs (AMD EPYC, Intel Xeon).", "RPBE single point on a slab in our DFT code, with a search for lower electronic states, 2 runs (106 to 110 atoms): 51 to 63 s each on 16 vCPUs (AMD EPYC).", "rev-vdW-DF2 force constants of an adsorbate by finite differences in our DFT code (110 atoms): 1,952 s on 16 vCPUs (Intel Xeon)."]}